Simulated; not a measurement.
{"formula": "CaGd2O4", "space_group": "Pnma", "property": "refractive index and optical absorption", "method": {"name": "r²SCAN by independent particles, moved to HSE06's gap, without excitons, local fields, phonons or spin–orbit coupling", "program": "dft", "known_error": "We have no test on magnets, and in our tests on 54 other crystals with direct gaps over 1.2 eV, it missed the refractive index measured below the gap by 3% on average."}, "notes": ["In a magnet one shift for all transitions is crude, and those within an ion's own shell, which colour many such crystals, are missing. r²SCAN misplaces the f levels of Gd, so the transitions from or to them are unreliable.", "The remaining notes are on the crystal's structure and ground state.", "The gap in r²SCAN is typically 20 to 30% too narrow, by our tests.", "r²SCAN can choose the wrong magnetic order, or give one to a crystal that really has none."], "structure": {"cell": {"a": 9.758, "b": 3.44, "c": 11.807}, "sites": [["Ca", "4c", 0.2537, 0.25, 0.1467], ["Gd", "4c", 0.0646, 0.25, 0.8828], ["Gd", "4c", 0.0984, 0.25, 0.3919], ["O", "4c", 0.0182, 0.25, 0.2101], ["O", "4c", 0.0661, 0.25, 0.5868], ["O", "4c", 0.2728, 0.25, 0.8055], ["O", "4c", 0.3519, 0.25, 0.5109]], "relaxed_in": "r²SCAN", "starting_structure": "a calculated one from the Alexandria database"}, "values": {"refractive_index_at_long_wavelengths": 1.99, "electronic_permittivity": 3.96, "refractive_index_at_589_nm": 2.03, "refractive_index_at_589_nm_by_polarisation": {"along a": 2.02, "along b": 2.05, "along c": 2.01}, "birefringence_at_long_wavelengths": 0.034, "birefringence_at_589_nm": 0.037, "abbe_number": 39, "onset_of_direct_absorption_at_1_per_μm_eV": 5.26, "onset_above_band_gap_eV": 0.26, "onset_of_direct_absorption_at_10_per_μm_eV": 5.75, "direct_absorption_at_589_nm_per_μm": 0, "efficiency_of_an_ideal_solar_cell_0.5_μm_thick_by_direct_absorption_percent": 0.0}, "ground_state": {"method": "r²SCAN", "program": "dft", "energy_above_hull_meV_per_atom": 75, "magnetic_order": "antiferromagnetic"}, "notes_on_the_results": {"notes": ["Every transition is moved up by 1.17 eV, which makes the least direct gap 5.01 eV, as in HSE06. That is also its band gap, to within 0.02 eV.", "The transition across r²SCAN's least direct gap, at Γ, is weak: its Kane energy 2|p|²/m is 0.04 eV, as a mean over polarisations (0.05 along a, 0.00 along b and 0.06 along c). That is summed over the 2 transitions within about 0.03 eV of the lowest. The first transition at that point whose mean Kane energy is 1 eV or more lies 0.74 eV higher.", "Some polarisation reaches 1 per μm at 5.20 eV, and at 5.31 eV all of them do, a spread of 0.11 eV. By axis, it is first reached at 5.20 eV along a, 5.31 eV along b and 5.28 eV along c.", "Up to 12 eV, the mean ε₂, smoothed by 0.1 eV, has a peak of 5.2 at 9.5 eV.", "The onsets share the error of HSE06's gap. In our tests on crystals other than halides to which it gave 4 to 6 eV, HSE06 missed 14 measured band gaps by 0.4 eV on average, nearly always too narrow, and 28 edges of absorption by as much, either way."]}, "run_times": {"this_property": ["HSE06 single point with band energies (28 atoms, 12 k-points, bands at 5 k-points, spin-polarised): 75 s on 16 vCPUs (AMD EPYC).", "r²SCAN single point with independent-particle optics (28 atoms, 96 k-points, 48-point k-mesh for the optics, 341 bands, k·p interpolation between the k-points, spin-polarised): 2.9 min on 16 vCPUs (AMD EPYC).", "r²SCAN single point with independent-particle optics (28 atoms, 96 k-points, 1 k-point for the optics, 165 empty bands, spin-polarised): 2.6 min on 16 vCPUs (AMD EPYC).", "Together these used 1.8 vCPU-hours."]}}